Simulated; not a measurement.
{"film": "amorphous SrTiO₃", "guest": "W", "charge": "+5", "method": "Plane-wave PAW DFT in our DFT code, at Γ, in fixed periodic cells with one added atom of the guest. Many starts were proposed by a learned potential, and r²SCAN found every structure here, with a cutoff of 330 eV, coarse grids and a held total spin. Energies are single points at those structures, with a free spin and the program's search for lower electronic states, in r²SCAN, r²SCAN+rVV10 and PBEsol at 570 eV, and in HSE06 and DD-PBE0 at 510 eV. (The cutoffs are smooth, and the program's warnings quote their upper ends, 10% higher.) Another method may prefer another site, spin or path than r²SCAN's. DD-PBE0 is PBE0 with 1/ε∞ of exact exchange, here 0.26. A full shell with a wide gap was tested for a magnetic state only in r²SCAN. There is no spin–orbit coupling, and no thermal or zero-point term. A cell's highest filled and lowest empty Kohn–Sham levels are given where they lie at the guest, shifted for its images, which can put them outside the gap.", "cells": "The film is modelled by 6 periodic cells, with no surface, which were chosen from 8 for a low energy and a wide gap. First the learned potential PET-MAD-S 1.6 quenched them from the melt at a median rate of about 60 K/ps, with springs to keep hot anions from pairing. r²SCAN, in an earlier build of our DFT code, then aged each by keeping whichever of over 100 local disturbances lowered it, and r²SCAN+rVV10 relaxed it to zero stress. This record uses 2 of them.", "check_against_measurements": "This film and charge haven't been checked. In the method's main check, which it missed, singly charged ions' barriers in SiO₂ and As₂Se₃ were about a quarter too low. Six looser comparisons were from 56% too low to 31% too high, and four disputed or doubtful measurements were missed by factors of 2 to 9.", "known_errors": "Cells' barriers scatter by a median 21% of their mean. A missed chain leaves a barrier too high, and a missed site too low. Searched twice as hard from another seed, 11 barriers under 2.8 eV moved by a mean of 7% (37% at worst). Higher ones are usually too high: 11 moved by a mean of 12% (39% at worst), mostly downwards. The RPA, at r²SCAN's structures, differed from 113 full shells' barriers by a mean of 4%, and VASP's r²SCAN from 14 barriers by 1%. In cells four times as large, 9 barriers at charge +1 moved by a mean of 1.4%, and 3 other saddles weren't found again. Real films have rarer and deeper traps, and other defects, than a few small cells do.", "film_alone": {"atoms_in_a_cell": {"O": 63, "Sr": 21, "Ti": 21}, "density_g_per_cm3": 4.22, "r²SCAN_permittivity_at_Γ_as_a_median_of_three_cells": {"static": 15.32, "optical": 3.8}, "gap_at_Γ_eV": {"r²SCAN": 3.57, "r²SCAN+rVV10": 3.56, "PBEsol": 3.17, "HSE06": 4.8, "DD-PBE0": 5.67}}, "definitions": "A cell's barrier is the highest top on the lowest chain of hops found that takes the guest from its lowest site to a site at least 10 Å away, and counts from the lowest site. The search, in r²SCAN, pulled the guest from the low sites in many directions, ran elastic bands between some of them, converged the saddles that mattered, and relaxed to both sides of each. The other methods were run only at the first site and r²SCAN's one or two highest tops, so they can miss their own highest. It's that atom's own barrier, with no field and no other defect. The charge is the whole cell's, and the barrier has no correction for its images. The film's strain energy is that of its atoms as they stand, with the guest taken away, over the untouched film. Its lasting change compares the last site with the first, each emptied and relaxed. Two of the film's atoms count as bonded up to 0.33 Å over their covalent radii's sum, unless both are Si, Ge, B or P and they share two or more N, O or C neighbours. A bond is listed as broken or made only if their distance also changes by over 0.5 Å, and a metal's contacts with metals, Si or Ge aren't listed.", "this_charge's_mean_energy_over_the_stablest_at_mid-gap_eV": {"r²SCAN": 0.47, "HSE06": 0.55}, "mean_barrier_eV": {"r²SCAN": 5.9, "r²SCAN+rVV10": 5.89, "PBEsol": 5.42, "HSE06": 5.94, "DD-PBE0": 5.96}, "methods_spread_percent_of_r²SCAN's": 9, "methods_agree_on_the_cells'_order": true, "rates": {"about": "log₁₀ of the rate a second of such a move, from each method's mean barrier, with an assumed prefactor of 10¹³ a second, no field, and the film and the charge unchanged. An error of 0.2 eV is 1.5 powers of ten at 400 °C.", "100 °C": {"r²SCAN": -66.7, "r²SCAN+rVV10": -66.6, "PBEsol": -60.2, "HSE06": -67.2, "DD-PBE0": -67.5, "r²SCAN's_slowest_and_fastest_cells": [-82.5, -50.8]}, "400 °C": {"r²SCAN": -31.2, "r²SCAN+rVV10": -31.1, "PBEsol": -27.6, "HSE06": -31.5, "DD-PBE0": -31.6, "r²SCAN's_slowest_and_fastest_cells": [-40.0, -22.4]}}, "by_cell": {"cell 1": {"search": "353 pulls and 7 bands met 283 sites and 17 converged saddles, in 22,338 force calls, of which the last 4,837 gained little or nothing. It had gone on from a lower site that was found after it first ended.", "barrier_eV": {"r²SCAN": 4.72, "r²SCAN+rVV10": 4.72, "PBEsol": 4.07, "HSE06": 4.68, "DD-PBE0": 4.68}, "r²SCAN": {"lowest_site": {"film's_bonds_changed": {"broken": {"Sr–O": 46, "Ti–O": 14}, "made": {"Sr–O": 40, "Ti–O": 15}}, "neighbours_Å": "O 1.85, O 1.86, O 1.94, O 1.95, O 2.12, O 2.13", "guest's_Bader_charge_e": 2.86, "cell's_moment_μB": 1.0, "guest's_Hirshfeld_moment_μB": 0.45, "highest_filled_level": {"over_the_film's_valence_edge_eV": 1.49, "share_on_the_guest": 0.35}, "film's_strain_energy_eV": 12.76, "atoms_within_3.6_Å_of_the_guest_xyz": "O 0.13 1.75 0.60; O -1.21 0.22 -1.39; O 1.56 -0.49 1.04; O -1.26 -0.49 1.41; O 1.45 0.22 -1.53; O 0.01 -2.09 -0.41; Ti 1.56 -1.78 -1.38; Ti -1.06 0.29 3.17; Sr -2.44 -2.09 -1.21; Sr -1.07 3.12 -0.99; Sr 2.07 1.61 2.25; Ti 0.79 0.47 -3.44"}, "highest_top": {"distance_from_the_lowest_site_Å": 5.8, "film's_bonds_changed_since_then": {"broken": {"Ti–O": 7, "Sr–O": 15}, "made": {"Sr–O": 15, "Ti–O": 10}}, "neighbours_Å": "O 1.76, O 1.76, O 1.83, O 2.00, O 2.12", "guest's_Bader_charge_e": 2.96, "cell's_moment_μB": 1.0, "guest's_Hirshfeld_moment_μB": 0.01, "film's_strain_energy_eV": 20.5, "atoms_within_3.6_Å_of_the_guest_xyz": "O 1.41 -0.99 0.32; O 0.97 1.45 -0.24; O -0.58 0.39 1.69; O -0.92 0.64 -1.66; O -0.90 -1.70 -0.91; O -2.92 -0.14 0.53; Ti -0.65 -1.00 -2.82; O 1.12 -0.98 -2.74; Sr -1.14 3.08 0.20; Ti -0.52 -1.10 3.06; Sr 1.38 -2.82 -1.01; Ti -3.00 -1.52 -0.56; O -0.98 -2.63 2.14; Sr 0.90 1.75 -2.97"}, "hops": [{"top_eV": 2.63, "neighbours_at_the_top_Å": "O 1.79, O 1.82, O 1.89, O 2.08, O 2.28, O 2.63", "next_site_eV": 1.33, "neighbours_there_Å": "O 1.78, O 1.89, O 1.98, O 2.03, O 2.06, O 2.14", "guest_moves_Å": 1.8, "film's_largest_move_Å": 1.7, "lesser_sites_passed": 5}, {"top_eV": 2.54, "neighbours_at_the_top_Å": "O 1.80, O 1.81, O 1.83, O 1.99, O 2.64", "next_site_eV": 0.1, "neighbours_there_Å": "O 1.83, O 1.84, O 1.87, O 1.89, O 2.42", "guest_moves_Å": 2.3, "film's_largest_move_Å": 3.2}, {"top_eV": 2.16, "neighbours_at_the_top_Å": "O 1.79, O 1.79, O 1.82, O 2.02", "next_site_eV": 0.71, "neighbours_there_Å": "O 1.79, O 1.80, O 1.81, O 2.11, O 2.30", "guest_moves_Å": 0.5, "film's_largest_move_Å": 1.7}, {"top_eV": 3.14, "top_is": "the highest point of a pull or a band, as no saddle converged", "neighbours_at_the_top_Å": "O 1.76, O 1.78, O 1.86, O 2.09", "next_site_eV": 1.38, "neighbours_there_Å": "O 1.82, O 1.92, O 1.98, O 2.00, O 2.25, O 2.27", "guest_moves_Å": 2.7, "film's_largest_move_Å": 2.3, "lesser_sites_passed": 2}, {"top_eV": 4.72, "neighbours_at_the_top_Å": "O 1.76, O 1.76, O 1.83, O 2.00, O 2.12", "next_site_eV": 2.48, "neighbours_there_Å": "O 1.77, O 1.84, O 1.91, O 1.93, O 2.08, O 2.31", "guest_moves_Å": 3.4, "film's_largest_move_Å": 5.5, "lesser_sites_passed": 4}, {"top_eV": 4.09, "neighbours_at_the_top_Å": "O 1.79, O 1.81, O 1.87, O 1.90, O 2.22", "next_site_eV": 2.91, "neighbours_there_Å": "O 1.80, O 1.81, O 1.85, O 1.95, O 2.01", "guest_moves_Å": 3.3, "film's_largest_move_Å": 3.2, "lesser_sites_passed": 2}], "film's_bonds_changed_at_the_end": {"broken": {"Ti–O": 11, "Sr–O": 21}, "made": {"Sr–O": 20, "Ti–O": 13}}, "lasting_change_in_the_film_eV": -0.77}}, "cell 2": {"search": "9 paths that a learned potential proposed, 385 pulls and 13 bands met 415 sites and 42 converged saddles, in 29,722 force calls, of which the last 3,841 gained little or nothing. It had gone on from a lower site that was found after it first ended.", "barrier_eV": {"r²SCAN": 7.07, "r²SCAN+rVV10": 7.06, "PBEsol": 6.78, "HSE06": 7.2, "DD-PBE0": 7.23}, "r²SCAN": {"lowest_site": {"film's_bonds_changed": {"broken": {"Sr–O": 52, "Ti–O": 25}, "made": {"Sr–O": 48, "Ti–O": 24}}, "neighbours_Å": "O 1.81, O 1.83, O 1.87, O 1.99, O 2.02, O 2.23", "guest's_Bader_charge_e": 3.04, "cell's_moment_μB": 1.0, "guest's_Hirshfeld_moment_μB": 0.14, "film's_strain_energy_eV": 15.87, "atoms_within_3.6_Å_of_the_guest_xyz": "O 0.58 0.84 -1.49; O 1.01 -1.52 -0.09; O -1.49 -0.91 -0.65; O 1.42 0.82 1.12; O -1.28 1.39 0.71; O -0.50 -0.63 2.07; Ti -2.93 0.55 -0.27; Ti 0.61 0.60 2.93; O -1.91 1.87 -1.73; Sr 3.33 -0.62 -0.13; Ti -0.97 0.89 -3.14; Sr -0.31 -2.82 -1.93; Ti -1.52 3.13 -0.11; Sr 0.97 -2.63 2.13; O -0.65 -0.86 -3.43"}, "highest_top": {"distance_from_the_lowest_site_Å": 2.7, "film's_bonds_changed_since_then": {"broken": {"Sr–O": 15, "Ti–O": 7}, "made": {"Sr–O": 18, "Ti–O": 8}}, "neighbours_Å": "O 1.76, O 1.87, O 1.88, O 2.01, O 2.22", "guest's_Bader_charge_e": 2.6, "cell's_moment_μB": 1.0, "guest's_Hirshfeld_moment_μB": 0.65, "highest_filled_level": {"over_the_film's_valence_edge_eV": 0.42, "share_on_the_guest": 0.49}, "lowest_empty_level": {"over_the_film's_valence_edge_eV": 1.83, "share_on_the_guest": 0.38}, "film's_strain_energy_eV": 17.47, "atoms_within_3.6_Å_of_the_guest_xyz": "O 1.41 -0.24 -1.03; O -1.71 -0.67 0.33; O -0.83 1.23 -1.15; O 0.92 0.02 1.78; O 0.31 -2.17 0.33; Ti 0.02 -1.70 2.11; Ti -2.81 0.68 -0.89; Sr 2.75 1.74 -0.50; O -1.01 1.17 2.94; Ti 0.72 1.75 2.92; O -2.60 -0.72 -2.24; Sr -0.97 3.38 0.11; O 1.14 2.93 1.64; O -3.03 1.87 0.47; O 0.00 -0.96 -3.46"}, "hops": [{"top_eV": 7.07, "top_is": "the highest point of a pull or a band, as no saddle converged", "neighbours_at_the_top_Å": "O 1.76, O 1.87, O 1.88, O 2.01, O 2.22", "next_site_eV": 2.25, "neighbours_there_Å": "O 1.75, O 1.81, O 1.85, O 1.94, O 2.13, O 2.53", "guest_moves_Å": 1.9, "film's_largest_move_Å": 4.8, "lesser_sites_passed": 7}, {"top_eV": 6.94, "top_is": "the highest point of a pull or a band, as no saddle converged", "neighbours_at_the_top_Å": "O 1.80, O 1.87, O 1.89, O 2.20, O 2.29", "next_site_eV": 1.6, "neighbours_there_Å": "O 1.83, O 1.89, O 1.92, O 2.02, O 2.04, O 2.29", "guest_moves_Å": 1.0, "film's_largest_move_Å": 1.8, "lesser_sites_passed": 1}, {"top_eV": 5.87, "neighbours_at_the_top_Å": "O 1.79, O 1.81, O 1.83, O 1.94", "next_site_eV": 1.79, "neighbours_there_Å": "O 1.80, O 1.90, O 1.97, O 1.98, O 2.00, O 2.31", "guest_moves_Å": 3.1, "film's_largest_move_Å": 3.7, "lesser_sites_passed": 7}, {"top_eV": 5.68, "top_is": "the highest point of a pull or a band, as no saddle converged", "neighbours_at_the_top_Å": "O 1.81, O 1.88, O 1.91, O 2.04, O 2.07", "next_site_eV": 3.18, "neighbours_there_Å": "O 1.74, O 1.85, O 1.87, O 2.04, O 2.05", "guest_moves_Å": 2.6, "film's_largest_move_Å": 3.6, "lesser_sites_passed": 1}, {"top_eV": 6.81, "top_is": "the highest point of a pull or a band, as no saddle converged", "neighbours_at_the_top_Å": "O 1.76, O 1.82, O 1.85, O 2.02, O 2.12", "next_site_eV": 2.42, "neighbours_there_Å": "O 1.76, O 1.83, O 1.92, O 1.98, O 2.11", "guest_moves_Å": 5.5, "film's_largest_move_Å": 5.7, "lesser_sites_passed": 5}, {"top_eV": 5.96, "top_is": "the highest point of a pull or a band, as no saddle converged", "neighbours_at_the_top_Å": "O 1.82, O 1.83, O 1.84, O 1.85", "next_site_eV": 3.67, "neighbours_there_Å": "O 1.77, O 1.81, O 1.90, O 2.06, O 2.14", "guest_moves_Å": 1.6, "film's_largest_move_Å": 1.5}], "film's_bonds_changed_at_the_end": {"broken": {"Sr–O": 52, "Ti–O": 11}, "made": {"Sr–O": 54, "Ti–O": 11}}, "lasting_change_in_the_film_eV": 0.13}}}, "doubts": ["Some of these results are doubtful; see the notes after them."], "notes_on_the_results": {"doubts": ["At the highest top in cell 1, in r²SCAN, r²SCAN+rVV10, PBEsol, HSE06 and DD-PBE0, an electron lies in the film, away from the guest.", "In cell 1 the guest leaves the film damaged, so a lower way probably exists, which may be a collective one.", "At the lowest site in cell 2, in r²SCAN, r²SCAN+rVV10, PBEsol, HSE06 and DD-PBE0, an electron lies in the film, away from the guest.", "The highest top in cell 2 is the highest point of a pull or a band, as no saddle converged, so it's rough, and more often too high than too low."]}, "run_times": ["further relaxations at one charge, in r²SCAN at the searches' cutoff, in our DFT code, 2 runs (106 atoms): 166 to 198 s each on one H100.", "a stretch of the search for hops, in r²SCAN at the searches' cutoff, in our DFT code, 9 runs (106 atoms): 613 to 2,198 s each on one H100.", "searches for saddles and their ends with a learned potential, and not DFT, 8 runs (106 atoms): 759 to 1,028 s each on one shared H100.", "relaxations of the film with the guest taken out, in r²SCAN at the searches' cutoff, in our DFT code, 4 runs (105 atoms): 408 to 957 s each on 4 vCPUs (AMD EPYC 9755).", "single points in r²SCAN, with the search for lower states, in our DFT code, 10 runs (105 to 106 atoms): 90 to 2,070 s each on 8 vCPUs (AMD EPYC 9755).", "single points in r²SCAN, then r²SCAN+rVV10, then PBEsol, with the search for lower states, in our DFT code, 5 runs (106 atoms): 320 to 468 s each on 8 vCPUs (AMD EPYC 9755).", "single points in HSE06, then DD-PBE0, with the search for lower states, in our DFT code, 5 runs (106 atoms): 36 to 44 s each on one H100.", "saddles from proposed paths, in r²SCAN at the searches' cutoff, in our DFT code, 2 runs (106 atoms): 218 to 304 s each on one H100.", "bands that could complete a lower chain, in r²SCAN at the searches' cutoff, in our DFT code (106 atoms): 139 s on one H100."]}